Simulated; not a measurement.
{"formula": "BaCu(CO3)F2", "space_group": "P6_3/m", "property": "electric field gradients and quadrupole couplings", "method": {"name": "r²SCAN+U (U = 3 eV on Cu)", "program": "dft", "known_error": "In our tests on 74 crystals, none a known magnet or with a U, 83 quadrupole couplings lay typically 10% from the measured ones, but small ones can be far off, and in four salts with nearly degenerate d orbitals Fe's Mössbauer splittings were mostly 1.6 to 3 times too large."}, "notes": ["The gradients are for atoms at rest. Vzz is the tensor's principal value of largest size. A coupling is the size of eQVzz/h, for the isotope's tabulated quadrupole moment Q (Stone, IAEA, INDC(NDS)-0833, 2021).", "The gradients are those of the magnetic state, whose order, uneven filling of the orbitals or slight distortion can give a site a gradient or an asymmetry that the structure's symmetry forbids. Where it makes a site's atoms differ, the largest is given. An NQR line leaves out the hyperfine field of that order, which would split it.", "The remaining notes are on the crystal's structure and ground state.", "In our tests on ten oxides and oxychlorides of divalent Cu, the gap in r²SCAN with a U missed measured ones by 0.4 eV on average, and was from 1.0 too narrow to 0.4 too wide.", "r²SCAN+U can choose the wrong magnetic order, or give one to a crystal that really has none."], "caution": "The crystal's structure or ground state is in some doubt; see the notes after the results.", "structure": {"cell": {"a": 4.91, "c": 9.49}, "sites": [["Ba", "2b", 0, 0, 0], ["Cu", "2c", "1/3", "2/3", 0.25], ["C", "2d", "2/3", "1/3", 0.25], ["O", "6h", 0.3801, 0.108, 0.25], ["F", "4f", "1/3", "2/3", 0.0503]], "relaxed_in": "r²SCAN+U (U = 3 eV on Cu)", "starting_structure": "a calculated one from the Open Quantum Materials Database"}, "values": {"sites": {"Ba": {"Vzz_1e21_V_per_m2": -1.4, "asymmetry": 0.0, "isotope": "137Ba", "quadrupole_coupling_size_MHz": 8.01, "highest_NQR_line_MHz": 4.01}, "Cu": {"Vzz_1e21_V_per_m2": 25.7, "asymmetry": 0.0, "Vzz_axis": "along c (towards a neighbouring F)", "isotope": "63Cu", "quadrupole_coupling_size_MHz": 137, "highest_NQR_line_MHz": 68.4}, "C": {"Vzz_1e21_V_per_m2": 3.06, "asymmetry": 0.0}, "O": {"Vzz_1e21_V_per_m2": 11.6, "asymmetry": 0.59, "isotope": "17O", "quadrupole_coupling_size_MHz": 7.17, "highest_NQR_line_MHz": 2.03}, "F": {"Vzz_1e21_V_per_m2": 8.09, "asymmetry": 0.0}}}, "ground_state": {"method": "r²SCAN+U", "program": "dft", "energy_above_hull_meV_per_atom": 0, "magnetic_order": "ferromagnetic", "kind_of_order_is_decided_in_this_method": false}, "notes_on_the_results": {"notes": ["By Löwdin's projections, Cu's d orbitals hold 9.21 electrons, and dxy + dx²−y² − (dxz + dyz)/2 − dz² is +0.75, with z along the axis of Vzz. These counts move charge from anions to cations, so they compare only between sites with like neighbours, and to about 0.03 electron. A positive imbalance makes Vzz more positive, but uneven p orbitals, which aren't counted, often outweigh it.", "The remaining notes are on the crystal's structure and ground state.", "The magnetic order is undecided, since the lowest states are too close to rank with confidence.", "The electrons with a U may settle in several states, and this is the lowest that a search found in this cell."]}, "run_times": {"this_property": ["r²SCAN+U single point with electric field gradients (16 atoms, 256 k-points, spin-polarised): 16 s on 16 vCPUs (AMD EPYC).", "r²SCAN+U single point (16 atoms, 256 k-points, spin-polarised): 17 s on 16 vCPUs (AMD EPYC).", "Together these used 8.8 vCPU-minutes."]}}